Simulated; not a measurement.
{"formula": "FeTa4Se8", "space_group": "P6_3/mmc", "property": "relaxed structure and formation energy", "method": {"name": "r²SCAN", "program": "dft", "known_error": "On magnetic metals in our tests, it missed measured formation enthalpies by 0.08 eV per atom and volumes by 2% on average. Its competing phases and elements may have used any of our builds. Put on one zero, their energies agreed within 0.13 meV per atom in nine of ten, but about one magnetic run in fifty ended in another state."}, "notes": ["A learned potential took the relaxation's first steps, and DFT finished it. No distortion of lower symmetry was looked for, except any that an order of spins or orbitals brings, so the crystal may be unstable against one.", "The values with spin–orbit coupling rest on a further run, with no atom moved and the spins started along c. All the others leave it out.", "The hull is built from a list of measured and predicted phases of these elements, in the same method. Most of those were relaxed by a learned potential and then loosely by DFT, which in a few left the potential's cell as it was.", "In our tests the cohesive energies of 22 transition metals missed by 0.4 eV per atom on average, and a compound carries its elements' errors in proportion.", "The states at the Fermi level are averaged over about 0.1 eV.", "A label such as Ta1 counts that element's sites, in the structure's order.", "The formation energy is relative to ferromagnetic bcc Fe, bcc Ta and trigonal Se.", "Our list of phases has no other structure of this formula, so none was compared.", "Without a U, r²SCAN can turn an insulating sulfide or selenide with moments into a metal, as r²SCAN did GaV₄S₈ in our tests, though most such metals had no gap in HSE06 either.", "r²SCAN can give a metal moments that are too large, or that the real one lacks, and can choose the wrong order."], "caution": "Some of these results are doubtful; see the notes after them.", "values": {"formation_energy_eV_per_atom": -0.875, "energy_above_hull_meV_per_atom": 0, "cohesive_energy_eV_per_atom": 5.24, "band_gap_eV": 0.0, "states_at_fermi_level_per_eV_per_atom": 0.35, "unenhanced_sommerfeld_coefficient_mJ_per_K2_per_mol_of_atoms": 0.83, "density_g_per_cm3": 8.69, "volume_Å3_per_atom": 20.74, "magnetic_order": "ferromagnetic", "kind_of_order_is_decided_in_this_method": false, "net_moment_μB_per_formula_unit": 3.3, "formation_energy_with_spin_orbit_eV_per_atom": -0.871, "band_gap_with_spin_orbit_eV": 0.0, "states_at_fermi_level_with_spin_orbit_per_eV_per_atom": 0.35, "dimensions_of_bonding": 3, "is_polar": false, "nearest_neighbours_Å": {"Ta–Se": 2.56, "Fe–Se": 2.58}, "neighbours": {"Fe": "6 Se at 2.58 Å and 2 Ta at 3.23 Å [FeSe₆ octahedron, angles 86 to 94°]", "Ta1": "6 Se at 2.60 Å, 2 Fe at 3.23 Å and 6 Ta at 3.47 Å [TaSe₆ trigonal prism]", "Ta2": "6 Se (2 at 2.56 and 4 at 2.63 Å) and 4 Ta (2 at 3.28 and 2 at 3.47 Å) [TaSe₆ trigonal prism]", "Se1": "3 Ta at 2.56 Å", "Se2": "1 Fe at 2.58 Å and 3 Ta (1 at 2.60 and 2 at 2.63 Å)"}, "lowest_mixture_of_other_formulas": [{"formula": "TaSe2", "space_group": "R3m", "share_of_atoms": 0.923, "formation_energy_eV_per_atom": -0.939, "structure_is_from": "the Materials Project"}, {"formula": "Fe", "share_of_atoms": 0.077}], "energy_above_that_mixture_meV_per_atom": -8}, "structure": {"cell": {"a": 6.943, "c": 12.919}, "sites": [["Fe", "2a", 0, 0, 0], ["Ta", "2b", 0, 0, 0.25], ["Ta", "6h", 0.4906, 0.9812, 0.25], ["Se", "4f", "1/3", "2/3", 0.116], ["Se", "12k", 0.1685, 0.337, 0.6233]], "relaxed_in": "r²SCAN", "before_relaxation": {"source": "a guess, made by putting other elements into another crystal's structure, and relaxing or resizing it with learned potentials", "space_group": "P6_3/mmc", "cell": {"a": 6.937, "c": 12.914}, "sites": [["Fe", "2a", 0, 0, 0], ["Ta", "2b", 0, 0, 0.25], ["Ta", "6h", 0.4893, 0.9786, 0.25], ["Se", "4f", "1/3", "2/3", 0.1148], ["Se", "12k", 0.1691, 0.3382, 0.6234]]}}, "notes_on_the_results": {"notes": ["Through its 6 Se, Fe shares faces with 2 Ta, and corners with 12 Ta. Through its 6 Se, Ta1 shares faces with 2 Fe, and edges with 6 Ta. Through its 6 Se, Ta2 shares edges with 6 Ta, and corners with 4 Fe.", "The relaxed crystal is itself among the listed phases, one built by analogy with a form of FeTa₄S₈.", "The magnetic order is undecided, since the lowest states are too close to rank with confidence.", "A distortion to a lower symmetry shifts atoms by up to 0.02 Å, which is averaged out in the structure that is given."]}, "run_times": {"relaxation_and_ground_state": ["The learned potential PET-OMat, first guess at the structure, which DFT may not use (26 atoms): 10 s on 4 vCPUs (Intel Xeon).", "r²SCAN single point (26 atoms, 32 k-points, spin-polarised): 63 s on 4 vCPUs (AMD EPYC).", "r²SCAN single point, 6 runs (spin-polarised): from 32 s (26 atoms, 108 k-points, light settings) to 2.2 min (52 atoms, 72 k-points, light settings) on 16 vCPUs, summing to 6.3 min.", "r²SCAN relaxation, 2 runs (26 atoms, spin-polarised): 4.5 min (196 k-points, 6 steps) and 13 min (108 k-points, 7 steps) on 16 vCPUs.", "r²SCAN single point (26 atoms, 108 k-points, light settings): 14 s on 4 vCPUs (AMD EPYC).", "r²SCAN single point, 12 runs (spin-polarised): from 13 s (26 atoms, 75 k-points, light settings) to 2.0 min (52 atoms, 90 k-points) on 16 vCPUs, summing to 12 min.", "r²SCAN relaxation, 5 runs (spin-polarised): from 62 s (26 atoms, 96 k-points, 7 steps) to 3.0 min (52 atoms, 54 k-points, 6 steps) on 16 vCPUs, summing to 8.8 min.", "r²SCAN single point with band energies (26 atoms, 180 k-points, bands at 113 k-points, spin-polarised): 95 s on 16 vCPUs (AMD EPYC).", "r²SCAN single point with density of states (26 atoms, 63 k-points, 504-point k-mesh for the density of states, spin-polarised): 60 s on 16 vCPUs (AMD EPYC).", "r²SCAN+SOC single point with density of states (26 atoms, 63 k-points, 504-point k-mesh for the density of states): 2.3 min on 16 vCPUs (AMD EPYC).", "Together these used 13 vCPU-hours."]}}